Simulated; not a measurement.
{"material": "amorphous SiO₂/largely crystalline HfO₂ with an oxide layer of 50% Mg and 50% V, at 3.6×10¹⁴ cations/cm²", "family": "thinner and thicker dipole layers between amorphous silica and largely crystalline hafnia", "design": {"dopant": "V", "codopant": "Mg", "share": 50, "cations": 4}, "added_cations_1e14_per_cm2": {"Mg": 1.81, "V": 1.81}, "method": "Learned potentials made this structure. NEP89 quenched the two films, and PET-MAD relaxed them, and then, with every mass set to 25 u, melted the middle of the stack at 5000 K, held it at 3200 K for 4.5 ps, cooled it to 1400 K in 9 ps and then to 100 K, and relaxed it. r²SCAN at 500 eV (PAW, Γ point, dipole correction) then relaxed it for up to 12 steps, towards 0.12 eV/Å. Atoms tagged 0 stayed where the potentials put them, and those tagged 2 moved as one body. The undoped stacks' and crystalline oxides' values were calculated beforehand in the DFT code, with the same PAW files. A threshold shift is the vacuum step of a blank, which is the same stack with a layer of HfO₂, less this stack's. The blank's layer has as many cations as this one. What HSE06 adds to the blank is taken from a blank with eight. No cell was tested for whether bonds still join the silica to the hafnia.", "check_against_measurements": "At this dose the method failed its check. With La, Al and Y, mean shifts from the blank were 0.165 V off, where predicting no shift gives 0.166, though the three came out in the measured order. From the stack with no layer, which wasn't the check's zero, they were 0.05 V off. The measured values were interpolated or scaled from other doses, and the other elements and quantities are unchecked at this one. Measured with Mg alone, in other stacks: −0.2 V (Ritzenthaler et al., ICICDT 2015) and −0.5 V (Sato et al., VLSI Symposium 2008), both at unknown doses. No measured shift was compared for V.", "limits": "There is no silicon channel, gate metal or fixed charge, and the layer was put at the interface by hand. The potentials have no explicit long-range electrostatics. PET-MAD's energies favour large dipoles more than r²SCAN's do, so it probably exaggerates differences between layers. The slab's free faces can set its gap. The melt's height is fixed by an assumed volume for each oxide, which the added thickness mostly repeats.", "note": "This is one small glass. Its step scatters from glass to glass by 0.6 to 1.2 V, depending on the layer, so only the mean of many is a prediction. A state's shares are as the DFT code divides it among the atoms, and another division would give other shares.", "zero_of_the_shifts": "The blank only adds HfO₂ to HfO₂, which should shift nothing, yet its vacuum step lies 0.21 ± 0.05 V from that of the stack with no layer, for an unknown cause. So the zero of these shifts is unsure by about that much, and those from the blank were mostly more negative than the measured ones. This layer's mean shift is negative from the blank and positive from the stack with no layer, so the calculation doesn't show which way it moves a threshold.", "threshold_shift_of_all_cells_V": {"mean": -0.188, "standard_error": 0.069, "cells": 125, "mean_from_the_stack_with_no_layer": 0.022}, "r2SCAN": {"vacuum_step_hafnia_less_silica_eV": -2.024, "slab_gap_eV": 2.633, "highest_filled_state_shares": {"O": 0.93, "Si": 0.01, "Hf": 0.04, "V": 0.01, "Mg": 0.01}, "lowest_empty_state_shares": {"O": 0.27, "Si": 0.01, "Hf": 0.02, "V": 0.71, "Mg": 0.0}, "threshold_shift_V": 0.425, "largest_force_left_eV_per_angstrom": 0.11, "dopants": {"Mg": {"effective_coordination_number": 4.2, "oxygen_bond_angstrom": 2.04, "share_of_its_oxygens_on_Si": 0.11, "share_of_its_oxygens_on_Hf": 0.89}, "V": {"effective_coordination_number": 4.26, "oxygen_bond_angstrom": 1.746, "share_of_its_oxygens_on_Si": 0.38, "share_of_its_oxygens_on_Hf": 0.5}}, "Si_O_Si_bridges": 44, "oxygens_on_one_Si": 8, "O_O_bonds": 0}, "structure_from_the_learned_potentials": {"cell_angstrom": [10.5, 10.5, 28.0], "elements": "O O Si O O Si O Si Si O O O Si O O O O O O O O O O Si O O O O O Si Si O Si Si O O O O Si O O O O Si Si O Si Si Si O O Si Si O Si O O O Si O O O Si O Si O O Si O O O Si O O Hf O O O Hf O Hf O O O O O O Hf O O Hf O O O O O Hf O Hf O Hf O Hf O Hf Hf O Hf Hf Hf O Hf O O Hf O O Hf O Hf O Hf O O O O O O O O Hf Hf O Hf O O O O Hf O Hf O O O O V V O Mg O O Mg O O O", "tags": "10111001000001111011110001100110010111100010001010000010110100100001101012122121121112211211112112221122221222212121212211221221111211122221121211111111111", "positions_angstrom": [[6.887, 7.795, 11.526], [4.267, 9.809, 8.818], [2.594, 1.804, 11.464], [10.419, 2.825, 13.667], [0.97, 1.991, 11.461], [1.011, 0.326, 6.771], [6.202, 9.382, 6.897], [7.747, 0.399, 11.931], [4.406, 6.244, 7.239], [1.91, 1.123, 5.669], [3.037, 5.492, 7.63], [6.726, 3.792, 5.21], [10.164, 8.204, 6.658], [1.162, 6.533, 9.94], [8.443, 9.788, 10.93], [3.125, 0.604, 12.426], [9.006, 3.377, 11.417], [7.624, 4.59, 7.628], [2.38, 9.401, 10.606], [8.762, 1.063, 12.968], [3.282, 3.109, 12.12], [2.984, 1.343, 9.953], [8.337, 10.475, 7.888], [10.288, 6.881, 9.199], [7.386, 8.302, 8.936], [1.864, 4.031, 9.379], [6.521, 10.183, 12.673], [5.408, 3.419, 7.491], [9.9, 5.67, 8.193], [3.082, 9.506, 12.086], [6.009, 8.661, 12.593], [10.489, 1.35, 7.476], [3.357, 1.663, 6.196], [1.719, 5.158, 10.546], [8.288, 2.269, 6.556], [0.736, 4.57, 11.706], [3.136, 5.526, 11.231], [2.733, 5.116, 13.841], [7.99, 8.29, 10.447], [9.252, 4.658, 5.706], [2.946, 2.609, 7.477], [0.332, 9.541, 6.045], [4.491, 8.726, 12.049], [2.288, 4.052, 7.805], [7.985, 3.82, 6.238], [8.599, 2.178, 9.192], [7.832, 2.817, 10.439], [4.647, 9.438, 7.277], [2.826, 10.339, 9.337], [0.233, 6.815, 6.023], [1.908, 10.267, 7.995], [6.268, 4.406, 8.481], [8.918, 1.454, 7.794], [4.84, 5.424, 5.873], [3.564, 4.668, 12.539], [10.433, 8.205, 8.272], [2.29, 8.895, 13.341], [6.698, 3.893, 9.95], [7.622, 9.087, 7.551], [9.205, 7.215, 10.366], [4.16, 0.255, 6.424], [5.475, 5.844, 8.448], [10.497, 3.156, 12.053], [4.175, 7.852, 7.03], [10.364, 5.351, 6.661], [8.543, 8.26, 6.498], [1.026, 4.237, 6.804], [2.572, 8.78, 14.945], [2.914, 10.202, 15.67], [4.233, 2.712, 5.28], [7.03, 1.604, 11.107], [5.255, 3.833, 5.895], [8.789, 3.62, 15.498], [6.654, 0.644, 22.73], [6.793, 2.172, 18.665], [6.657, 4.143, 22.74], [1.403, 0.642, 22.731], [7.09, 2.965, 13.835], [2.698, 9.384, 22.362], [10.292, 9.434, 17.341], [6.74, 6.012, 18.61], [9.424, 2.391, 20.971], [5.365, 0.567, 19.094], [0.428, 2.257, 16.988], [5.166, 4.865, 12.765], [9.096, 7.643, 22.783], [6.702, 5.89, 20.778], [4.368, 4.055, 17.317], [1.27, 7.941, 15.409], [6.699, 9.393, 20.773], [1.798, 6.013, 18.652], [8.53, 5.614, 17.939], [5.596, 7.615, 19.229], [5.478, 5.862, 17.091], [6.703, 2.4, 20.776], [0.172, 7.625, 19.226], [1.845, 6.011, 15.415], [1.451, 5.888, 20.778], [2.701, 2.387, 22.364], [6.655, 7.645, 22.732], [6.443, 9.328, 18.578], [0.414, 4.101, 18.982], [7.95, 9.39, 22.357], [4.171, 9.386, 20.971], [0.037, 0.641, 21.257], [7.951, 2.389, 22.361], [5.842, 4.108, 18.974], [7.951, 5.89, 22.363], [2.7, 5.885, 22.366], [0.036, 7.64, 21.258], [3.844, 7.637, 22.788], [4.064, 0.642, 17.077], [3.849, 4.136, 22.79], [2.972, 2.466, 16.73], [5.285, 7.638, 21.261], [2.624, 7.821, 18.454], [4.173, 5.888, 20.978], [9.52, 0.802, 17.447], [1.402, 7.637, 22.733], [0.04, 4.141, 21.261], [8.543, 2.733, 17.997], [1.346, 9.294, 18.677], [9.095, 0.638, 22.782], [9.422, 9.392, 20.965], [5.314, 9.452, 16.882], [3.843, 0.632, 22.784], [1.453, 2.397, 20.777], [2.682, 0.478, 18.472], [3.024, 4.001, 18.902], [0.251, 0.78, 19.159], [5.688, 7.562, 15.86], [5.29, 4.14, 21.265], [8.768, 1.075, 15.552], [1.722, 2.423, 18.615], [2.937, 5.5, 16.95], [4.176, 2.39, 20.977], [1.449, 9.388, 20.774], [9.099, 4.139, 22.784], [5.285, 0.638, 21.258], [7.404, 7.89, 17.409], [9.839, 4.266, 17.149], [1.406, 4.14, 22.739], [7.834, 0.304, 18.427], [9.423, 5.89, 20.974], [3.762, 7.664, 15.281], [8.694, 2.323, 14.384], [6.066, 4.382, 14.203], [0.429, 6.162, 17.177], [1.431, 2.694, 15.294], [4.861, 3.929, 15.263], [0.696, 4.422, 15.56], [9.482, 7.505, 17.576], [5.487, 2.202, 17.15], [6.737, 5.744, 14.865], [6.188, 8.135, 14.095]]}, "structure_after_r2SCAN": {"cell_angstrom": [10.5, 10.5, 28.0], "elements": "O O Si O O Si O Si Si O O O Si O O O O O O O O O O Si O O O O O Si Si O Si Si O O O O Si O O O O Si Si O Si Si Si O O Si Si O Si O O O Si O O O Si O Si O O Si O O O Si O O Hf O O O Hf O Hf O O O O O O Hf O O Hf O O O O O Hf O Hf O Hf O Hf O Hf Hf O Hf Hf Hf O Hf O O Hf O O Hf O Hf O Hf O O O O O O O O Hf Hf O Hf O O O O Hf O Hf O O O O V V O Mg O O Mg O O O", "tags": "10111001000001111011110001100110010111100010001010000010110100100001101012122121121112211211112112221122221222212121212211221221111211122221121211111111111", "positions_angstrom": [[6.817, 7.681, 11.511], [4.267, 9.809, 8.818], [2.399, 1.597, 11.503], [10.281, 2.62, 13.661], [0.786, 1.83, 11.418], [1.011, 0.326, 6.771], [6.202, 9.382, 6.897], [7.61, 0.27, 11.884], [4.406, 6.244, 7.239], [1.91, 1.123, 5.669], [3.037, 5.492, 7.63], [6.726, 3.792, 5.21], [10.164, 8.204, 6.658], [1.12, 6.471, 9.996], [8.378, 9.681, 10.945], [2.822, 0.362, 12.48], [8.85, 3.258, 11.485], [7.624, 4.59, 7.628], [2.326, 9.231, 10.535], [8.644, 0.911, 12.913], [3.1, 2.871, 12.18], [2.909, 1.217, 10.019], [8.337, 10.475, 7.888], [10.288, 6.881, 9.199], [7.386, 8.302, 8.936], [1.819, 3.987, 9.362], [6.415, 10.038, 12.663], [5.408, 3.419, 7.491], [9.9, 5.67, 8.193], [2.933, 9.279, 12.06], [5.906, 8.508, 12.587], [10.489, 1.35, 7.476], [3.357, 1.663, 6.196], [1.615, 5.052, 10.567], [8.288, 2.269, 6.556], [0.606, 4.414, 11.682], [3.022, 5.341, 11.307], [2.562, 4.822, 13.878], [7.935, 8.196, 10.451], [9.252, 4.658, 5.706], [2.946, 2.609, 7.477], [0.332, 9.541, 6.045], [4.397, 8.608, 12.023], [2.288, 4.052, 7.805], [7.985, 3.82, 6.238], [8.599, 2.178, 9.192], [7.743, 2.723, 10.425], [4.647, 9.438, 7.277], [2.802, 10.248, 9.339], [0.233, 6.815, 6.023], [1.908, 10.267, 7.995], [6.268, 4.406, 8.481], [8.918, 1.454, 7.794], [4.84, 5.424, 5.873], [3.403, 4.418, 12.577], [10.433, 8.205, 8.272], [2.16, 8.527, 13.255], [6.651, 3.838, 9.942], [7.622, 9.087, 7.551], [9.174, 7.158, 10.352], [4.16, 0.255, 6.424], [5.475, 5.844, 8.448], [10.357, 3.008, 12.055], [4.175, 7.852, 7.03], [10.364, 5.351, 6.661], [8.543, 8.26, 6.498], [1.026, 4.237, 6.804], [2.385, 8.381, 14.867], [2.71, 9.798, 15.614], [4.233, 2.712, 5.28], [6.933, 1.468, 11.018], [5.255, 3.833, 5.895], [8.57, 3.382, 15.462], [6.397, 0.185, 22.721], [6.547, 1.732, 18.645], [6.4, 3.684, 22.731], [1.146, 0.183, 22.722], [6.919, 2.65, 13.806], [2.441, 8.925, 22.353], [10.044, 9.016, 17.304], [6.491, 5.579, 18.588], [9.167, 1.933, 20.962], [5.11, 0.126, 19.082], [0.2, 1.821, 16.996], [5.011, 4.557, 12.792], [8.838, 7.185, 22.774], [6.445, 5.431, 20.769], [4.134, 3.643, 17.303], [1.071, 7.568, 15.335], [6.442, 8.935, 20.764], [1.549, 5.57, 18.655], [8.297, 5.198, 17.95], [5.363, 7.174, 19.225], [5.249, 5.447, 17.072], [6.446, 1.941, 20.767], [-0.116, 7.206, 19.219], [1.627, 5.634, 15.446], [1.194, 5.429, 20.769], [2.444, 1.929, 22.355], [6.398, 7.186, 22.723], [6.191, 8.891, 18.559], [0.167, 3.662, 18.985], [7.693, 8.931, 22.348], [3.914, 8.927, 20.962], [-0.22, 0.183, 21.248], [7.694, 1.931, 22.352], [5.588, 3.669, 18.955], [7.694, 5.432, 22.354], [2.442, 5.427, 22.357], [-0.221, 7.182, 21.248], [3.587, 7.179, 22.78], [3.832, 0.208, 17.057], [3.592, 3.677, 22.781], [2.748, 2.042, 16.732], [5.028, 7.179, 21.252], [2.362, 7.379, 18.508], [3.916, 5.429, 20.969], [9.275, 0.381, 17.418], [1.145, 7.179, 22.724], [-0.218, 3.682, 21.252], [8.293, 2.306, 17.964], [1.076, 8.854, 18.663], [8.838, 0.179, 22.773], [9.165, 8.933, 20.956], [5.067, 9.02, 16.88], [3.586, 0.174, 22.775], [1.196, 1.939, 20.768], [2.42, 0.024, 18.435], [2.776, 3.561, 18.895], [-0.017, 0.327, 19.146], [5.5, 7.162, 15.795], [5.033, 3.681, 21.256], [8.609, 0.794, 15.504], [1.485, 1.982, 18.612], [2.727, 5.116, 16.975], [3.918, 1.932, 20.968], [1.192, 8.93, 20.766], [8.842, 3.68, 22.775], [5.028, 0.179, 21.25], [7.158, 7.465, 17.39], [9.608, 3.854, 17.148], [1.149, 3.682, 22.73], [7.58, -0.126, 18.385], [9.166, 5.432, 20.965], [3.568, 7.267, 15.234], [8.553, 2.063, 14.359], [5.893, 4.04, 14.214], [0.192, 5.782, 17.167], [1.234, 2.262, 15.308], [4.69, 3.538, 15.256], [0.568, 3.987, 15.663], [9.226, 7.093, 17.548], [5.256, 1.765, 17.132], [6.517, 5.447, 14.863], [6.015, 7.936, 14.084]]}, "run_times": ["melt and quench of 2 cells with the learned potential PET-MAD, 64 runs (155 atoms): 1,816 to 5,618 s each on 4 vCPUs (AMD EPYC, Intel Xeon).", "r²SCAN relaxation, 128 runs (155 atoms): 90 to 798 s each on 16 vCPUs (AMD EPYC, Intel Xeon).", "HSE06 single point, 4 runs (155 atoms): 434 to 780 s each on 16 vCPUs (AMD EPYC)."]}